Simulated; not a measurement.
{"formula": "CuMn2GeS4", "space_group": "I-42m", "property": "band gap", "method": {"name": "HSE06, without phonons or spin–orbit coupling", "program": "dft", "known_error": "In our tests on 44 magnetic insulators of 3d metals, HSE06 missed the measured gap, mostly an edge of absorption, by 0.7 eV on average, and was usually too wide."}, "notes": ["The least direct gap is taken within one spin.", "HSE06's band edges were sought on its k-mesh, at points where the ground state's bands lie at or near their edges, and where its own levels pointed to a narrower gap. So a place that symmetry doesn't fix is usually taken from those bands, and is only rough.", "HSE06 can hold up moments and open a false gap in a compound that is really a metal, as many with one d electron or a mixed valence are.", "Coordinates of k are in the reciprocal axes of the conventional cell.", "The remaining notes are on the crystal's structure and ground state.", "r²SCAN can give a metal moments that are too large, or that the real one lacks, and can choose the wrong order."], "caution": "The crystal's structure or ground state is in some doubt; see the notes after the results.", "values": {"band_gap_eV": 0.09, "gap_type": "between opposite spins", "valence_top_at": "near k = (0.36, 0, 0)", "conduction_bottom_at": "Γ", "least_direct_gap_eV": 1.01, "least_direct_gap_at": "Γ"}, "structure": {"cell": {"a": 5.459, "c": 11.101}, "sites": [["Cu", "2a", 0, 0, 0], ["Mn", "4d", 0, 0.5, 0.25], ["Ge", "2b", 0, 0, 0.5], ["S", "8i", 0.2435, 0.2435, 0.1219]], "relaxed_in": "r²SCAN", "starting_structure": "a calculated one from the Open Quantum Materials Database"}, "ground_state": {"method": "r²SCAN", "program": "dft", "energy_above_hull_meV_per_atom": 105, "band_gap_eV": 0.0, "magnetic_order": "ferromagnetic", "kind_of_order_is_decided_in_this_method": false}, "notes_on_the_results": {"notes": ["The valence top is in the minority spin, and the conduction bottom in the other.", "The remaining notes are on the crystal's structure and ground state.", "The magnetic order is undecided, since the lowest states are too close to rank with confidence.", "The ground state's bands, in r²SCAN, touch or overlap only slightly, and that functional can close a real gap."]}, "run_times": {"this_property": ["HSE06 single point with band energies, 2 runs (8 atoms, 5×5×5 k-mesh, bands at 5 k-points, spin-polarised): 58 to 66 s each on 16 vCPUs (AMD EPYC).", "PBEsol+U single point, 2 runs (8 atoms, 16 k-points, spin-polarised): 7 to 8 s each on 4 vCPUs (AMD EPYC).", "PBEsol+U search for the lowest filling of the orbitals (8 atoms, 16 k-points, spin-polarised, light settings): 7 s on 4 vCPUs (AMD EPYC).", "Together these used 35 vCPU-minutes."]}}